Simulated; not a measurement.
{"formula": "ScZrPd14", "space_group": "P4/mmm", "property": "orbital make-up of the electronic states", "method": {"name": "r²SCAN, with Löwdin's projections of the states", "program": "our DFT code", "known_error": "In our tests on 61 crystals, our DFT code and VASP agreed within 0.05 eV on a centre and 1 point on a share nine times in ten, but another choice of orbitals often changes a share by 10 to 60% of itself, and typically moves a centre by 0.1 eV, or by 0.3 for an early metal's d and 0.7 for a metal's p."}, "notes": ["Our DFT code projects the states on free atoms' orbitals, made orthogonal by Löwdin's method, and our own script averages over energy, so counts and shares are approximate.", "A shell's centre is the mean energy of the middle 80% of its filled states, over all its element's atoms, and its marks are the means around their 10% and 90% points. Its count includes its share of the bonds, so a formally empty shell has one too.", "Energies are from the Fermi level, and states are counted down to −12 eV, or −17 for Sc 3d and Zr 4d. A shell may have gaps between its marks, so its centre is a mean and needn't be a level. Weight in a distant band can pull a mark far out, and the centre too.", "Densities of states are of both spins, and are converged to about 5%, except beside narrow peaks and in dips. Those at the Fermi level are averaged over about 0.1 eV, so beside a steep edge they take in its tail.", "The rest of the states lies in shells that aren't named, such as most elements' outer s, or in no orbital, as between the atoms. Most metals' empty p shells aren't projected on, so their neighbours' counts and shares take in part of that weight.", "The d shell of Sc is wide enough to take in part of the neighbours' states, so its weight in the filled states and at the Fermi level can be too high."], "structure": {"cell": {"a": 5.59, "c": 7.898}, "sites": [["Sc", "1a", 0, 0, 0], ["Zr", "1c", 0.5, 0.5, 0], ["Pd", "1b", 0, 0, 0.5], ["Pd", "1d", 0.5, 0.5, 0.5], ["Pd", "2e", 0, 0.5, 0.5], ["Pd", "2f", 0, 0.5, 0], ["Pd", "8r", 0.2503, 0.2503, 0.2496]], "relaxed_in": "r²SCAN", "starting_structure": "a calculated one from the Alexandria database"}, "values": {"filled_shells": {"Sc 3d": {"electrons_per_atom": 1.6, "centre_eV": -2.73, "lower_mark_eV": -4.7, "upper_mark_eV": -0.8}, "Zr 4d": {"electrons_per_atom": 2.7, "centre_eV": -3.2, "lower_mark_eV": -4.9, "upper_mark_eV": -1.0}, "Pd 4d": {"electrons_per_atom": 9.3, "centre_eV": -2.63, "lower_mark_eV": -4.6, "upper_mark_eV": -0.7}}, "states_at_the_fermi_level_per_eV_per_atom": 0.85, "mean_states_per_eV_per_atom_in_ranges_from_the_fermi_level": {"−1.5 to 0 eV": 1.47, "−0.3 to 0 eV": 1.1, "0 to 0.3 eV": 0.62, "0 to 1.5 eV": 0.34}, "shares_at_the_fermi_level_percent": {"Pd 4d": 82, "Zr 4d": 3, "Sc 3d": 2, "the rest": 13}, "states_at_the_fermi_level_per_eV_per_atom_of_its_element": {"Sc 3d": 0.27, "Zr 4d": 0.35, "Pd 4d": 0.8}}, "ground_state": {"method": "r²SCAN", "program": "our DFT code", "energy_above_hull_meV_per_atom": 29, "magnetic_order": "none"}, "notes_on_the_results": {"notes": ["Within 1.5 eV of the Fermi level the density of states, per eV and atom and averaged over about 0.1 eV, is highest (1.92) at the lower end of that range. Within 1.5 eV of the Fermi level it is lowest (0.13) at +1.40 eV."]}, "run_times": {"this_property": ["Our DFT code, r²SCAN single point with density of states (16 atoms, 245 k-points, 1,296-point k-mesh for the density of states): 60 s on 16 vCPUs (Intel Xeon)."]}}